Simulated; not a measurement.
{"material": "amorphous SiO₂/largely crystalline HfO₂ with an oxide layer of 75% Ti and 25% Tc", "family": "dipole layers between amorphous silica and largely crystalline hafnia", "design": {"dopant": "Tc", "codopant": "Ti", "share": 75}, "added_cations_1e14_per_cm2": {"Tc": 1.81, "Ti": 5.44}, "method": "Learned potentials made this structure. NEP89 quenched the two films, and PET-MAD relaxed them, and then, with every mass set to 25 u, melted the middle of the stack at 5000 K, held it at 3200 K for 4.5 ps, cooled it to 1400 K in 9 ps and then to 100 K, and relaxed it. r²SCAN at 500 eV (PAW, Γ point, dipole correction) then relaxed it for up to 12 steps, towards 0.12 eV/Å. Atoms tagged 0 stayed where the potentials put them, and those tagged 2 moved as one body. The undoped stacks' and crystalline oxides' values were calculated beforehand in the DFT code, with the same PAW files. A threshold shift is the vacuum step of a blank, which is the same stack with a layer of HfO₂, less this stack's. In trials with Tc alone, no chain of bonds joined the silica to the hafnia in 8 of 11 cells. The shift of such a cell is that of two separate faces with the oxide between them, and not of a bonded gate stack.", "check_against_measurements": "This method missed its check: for six elements, differences between mean shifts were 0.32 V off, where 0.25 was allowed and predicting no change gives 0.44. That supports a large change's direction, and not its size. The other quantities are unchecked. No measured shift was compared for Tc. Measured with Ti alone, in other stacks: about +0.25 V for 1 nm of its oxide (Maeng et al., Applied Physics Letters 96, 082905, 2010).", "limits": "There is no silicon channel, gate metal or fixed charge, and the layer was put at the interface by hand. The potentials have no explicit long-range electrostatics. PET-MAD's energies favour large dipoles more than r²SCAN's do, so it probably exaggerates differences between layers. The slab's free faces can set its gap. The melt's height is fixed by an assumed volume for each oxide, which the added thickness mostly repeats.", "note": "This is one small glass. Its step scatters from glass to glass by 0.6 to 1.2 V, depending on the layer, so only the mean of many is a prediction. A state's shares are as the DFT code divides it among the atoms, and another division would give other shares.", "zero_of_the_shifts": "The blank only adds HfO₂ to HfO₂, which should shift nothing, yet its vacuum step lies 0.26 ± 0.05 V from that of the stack with no layer, for an unknown cause. So the zero of these shifts is unsure by about that much, and those from the blank were mostly more negative than the measured ones.", "threshold_shift_of_all_cells_V": {"mean": -0.349, "standard_error": 0.079, "cells": 114, "mean_from_the_stack_with_no_layer": -0.101}, "left_out_of_the_mean_because": "the gap was under 0.2 eV", "r2SCAN": {"vacuum_step_hafnia_less_silica_eV": -2.235, "slab_gap_eV": 0.039, "highest_filled_state_shares": {"O": 0.9, "Si": 0.04, "Hf": 0.0, "Ti": 0.01, "Tc": 0.04}, "lowest_empty_state_shares": {"O": 0.53, "Si": 0.01, "Hf": 0.0, "Ti": 0.01, "Tc": 0.45}, "threshold_shift_V": 0.715, "largest_force_left_eV_per_angstrom": 0.802, "dopants": {"Tc": {"effective_coordination_number": 3.79, "oxygen_bond_angstrom": 1.718, "share_of_its_oxygens_on_Si": 0.38, "share_of_its_oxygens_on_Hf": 0.0}, "Ti": {"effective_coordination_number": 4.28, "oxygen_bond_angstrom": 1.88, "share_of_its_oxygens_on_Si": 0.46, "share_of_its_oxygens_on_Hf": 0.46}}, "Si_O_Si_bridges": 39, "oxygens_on_one_Si": 18, "O_O_bonds": 0}, "structure_from_the_learned_potentials": {"cell_angstrom": [10.5, 10.5, 30.0], "elements": "O Si O Si O O O Si O O Si Si O O Si Si O Si O Si O O O O O O Si O O Si Si O Si O O O O O O O O O Si O Si Si Si Si O O O O O O O O Si Si O O O O Si Si O O Si O O O O Si O O Hf O Hf O O O O O O O Hf Hf O Hf O O O O O O O O O O O Hf O Hf O O O Hf Hf O Hf O Hf O O O O Hf O O O O O Hf Hf Hf O Hf O Hf O O O O O Hf Hf O Hf Hf Hf O Hf O Hf O Ti Ti O O O O O O O O Tc Ti O Tc O O O Ti O Ti O O O Ti O O O", "tags": "100110101110011100010110001110011100100000011001011110001000101100111110121121111111111222122111222222212111222122212121222111112221211222211122111111111111111111111111111", "positions_angstrom": [[9.508, 3.344, 12.838], [8.084, 5.656, 6.641], [2.458, 1.23, 7.838], [1.619, 4.91, 16.164], [3.786, 5.758, 9.872], [4.621, 7.228, 5.546], [2.488, 3.195, 9.856], [8.967, 0.831, 7.226], [5.661, 8.624, 14.053], [6.086, 8.099, 10.497], [3.225, 4.42, 10.658], [7.81, 8.662, 6.843], [7.625, 8.585, 8.476], [8.332, 6.794, 10.625], [6.312, 7.05, 14.051], [6.735, 9.283, 9.585], [8.011, 5.58, 8.27], [2.859, 3.557, 5.808], [8.404, 7.239, 6.314], [8.994, 3.308, 14.379], [5.014, 1.647, 7.284], [5.035, 10.454, 20.566], [9.339, 1.871, 10.682], [6.356, 9.006, 6.211], [0.539, 3.223, 8.006], [4.599, 8.04, 8.01], [6.018, 3.684, 10.616], [9.334, 4.438, 10.344], [6.312, 5.26, 10.244], [5.016, 5.669, 5.96], [3.93, 6.607, 8.436], [1.299, 1.007, 13.057], [1.219, 7.447, 9.24], [0.042, 6.644, 13.498], [9.648, 1.973, 6.277], [4.716, 5.544, 7.538], [9.784, 9.859, 13.88], [10.43, 6.488, 8.994], [6.643, 5.344, 5.876], [5.637, 10.237, 8.8], [2.336, 6.854, 8.194], [2.965, 3.714, 7.42], [6.07, 1.26, 8.431], [5.665, 1.108, 14.231], [6.753, 6.658, 10.956], [10.417, 3.417, 6.487], [4.815, 8.59, 6.48], [0.37, 7.471, 17.298], [9.85, 0.458, 8.52], [5.841, 2.576, 16.415], [1.594, 1.119, 16.901], [4.146, 10.243, 12.34], [1.586, 7.18, 10.849], [3.967, 4.629, 5.214], [7.546, 1.38, 7.784], [0.984, 8.976, 9.086], [5.89, 2.704, 14.803], [3.644, 0.997, 6.696], [3.87, 9.921, 6.265], [9.304, 4.615, 6.257], [4.558, 3.73, 11.319], [1.226, 3.705, 5.505], [9.062, 5.822, 9.515], [8.873, 3.259, 11.348], [8.76, 9.914, 6.438], [3.258, 1.998, 5.449], [9.325, 0.388, 10.063], [6.38, 6.547, 12.523], [5.972, 2.488, 9.51], [3.095, 5.671, 16.313], [10.324, 10.032, 11.065], [2.073, 2.758, 8.372], [8.614, 7.268, 21.089], [3.317, 9.068, 22.965], [1.37, 3.676, 19.39], [1.352, 3.925, 17.389], [1.565, 7.954, 23.25], [1.594, 7.66, 21.164], [1.514, 10.462, 20.889], [3.919, 5.433, 18.807], [7.801, 7.266, 14.6], [5.058, 5.249, 21.058], [1.639, 2.519, 21.062], [5.062, 0.376, 17.315], [3.186, 1.02, 20.686], [3.421, 6.552, 20.68], [8.24, 0.168, 16.728], [10.316, 0.04, 24.353], [8.564, 4.138, 24.779], [5.063, 4.138, 24.786], [10.168, 7.48, 18.782], [8.567, 1.332, 24.728], [1.567, 9.392, 24.777], [8.516, 10.36, 20.922], [4.949, 2.511, 21.127], [9.979, 4.771, 19.682], [10.315, 9.068, 22.964], [8.564, 9.39, 24.779], [5.065, 6.581, 24.729], [3.317, 5.288, 24.355], [10.312, 1.291, 22.768], [3.317, 0.037, 24.356], [1.562, 6.582, 24.722], [8.404, 2.578, 17.533], [1.561, 1.334, 24.725], [10.273, 0.774, 20.622], [0.011, 6.572, 20.635], [8.464, 2.474, 21.023], [6.815, 0.038, 24.355], [3.318, 3.818, 22.964], [8.564, 2.702, 23.253], [3.398, 10.163, 14.944], [6.811, 3.819, 22.966], [3.317, 1.291, 22.773], [5.066, 9.389, 24.782], [10.048, 1.368, 17.066], [6.81, 6.542, 22.773], [10.376, 2.253, 19.066], [6.813, 9.07, 22.963], [6.992, 10.412, 18.815], [10.315, 6.54, 22.769], [8.564, 7.953, 23.253], [6.814, 5.287, 24.357], [8.53, 9.097, 18.147], [3.146, 10.425, 18.842], [6.738, 6.661, 20.605], [5.376, 6.103, 14.925], [5.121, 9.307, 18.769], [1.568, 4.14, 24.779], [3.316, 6.541, 22.771], [5.069, 1.332, 24.731], [6.893, 7.959, 18.986], [8.566, 6.579, 24.723], [5.094, 3.91, 19.63], [8.473, 3.503, 19.316], [10.316, 3.816, 22.964], [5.065, 7.951, 23.254], [1.567, 2.702, 23.252], [10.316, 5.288, 24.352], [0.411, 6.069, 16.367], [6.825, 0.93, 20.717], [1.771, 5.301, 20.44], [5.064, 2.701, 23.256], [6.814, 1.293, 22.771], [3.25, 1.12, 17.582], [9.472, 6.571, 14.89], [9.827, 2.271, 15.293], [7.395, 2.975, 14.351], [3.312, 2.522, 18.963], [6.998, 4.906, 19.454], [1.888, 7.926, 17.277], [4.816, 8.119, 17.071], [3.602, 7.936, 19.25], [9.613, 8.148, 16.486], [0.516, 10.062, 12.747], [1.654, 6.452, 12.45], [3.258, 6.536, 13.39], [4.705, 10.13, 13.899], [1.64, 8.784, 12.933], [2.142, 4.813, 11.797], [7.815, 10.277, 10.326], [6.848, 1.331, 17.432], [9.968, 10.324, 18.647], [3.552, 7.059, 17.599], [5.156, 7.774, 21.162], [9.067, 4.827, 14.98], [6.526, 2.344, 19.131], [3.748, 5.211, 14.495], [7.258, 3.277, 11.574], [1.899, 4.442, 14.667], [4.681, 3.586, 14.255]]}, "structure_after_r2SCAN": {"cell_angstrom": [10.5, 10.5, 30.0], "elements": "O Si O Si O O O Si O O Si Si O O Si Si O Si O Si O O O O O O Si O O Si Si O Si O O O O O O O O O Si O Si Si Si Si O O O O O O O O Si Si O O O O Si Si O O Si O O O O Si O O Hf O Hf O O O O O O O Hf Hf O Hf O O O O O O O O O O O Hf O Hf O O O Hf Hf O Hf O Hf O O O O Hf O O O O O Hf Hf Hf O Hf O Hf O O O O O Hf Hf O Hf Hf Hf O Hf O Hf O Ti Ti O O O O O O O O Tc Ti O Tc O O O Ti O Ti O O O Ti O O O", "tags": "100110101110011100010110001110011100100000011001011110001000101100111110121121111111111222122111222222212111222122212121222111112221211222211122111111111111111111111111111", "positions_angstrom": [[9.646, 3.557, 12.747], [8.084, 5.656, 6.641], [2.458, 1.23, 7.838], [2.204, 5.326, 16.006], [3.835, 5.729, 9.856], [4.621, 7.228, 5.546], [2.501, 3.195, 9.85], [8.967, 0.831, 7.226], [6.412, 9.176, 13.702], [6.131, 8.102, 10.526], [3.28, 4.392, 10.637], [7.81, 8.662, 6.843], [7.625, 8.585, 8.476], [8.414, 6.829, 10.595], [6.797, 7.553, 14.017], [6.742, 9.288, 9.588], [8.011, 5.58, 8.27], [2.859, 3.557, 5.808], [8.404, 7.239, 6.314], [9.557, 3.622, 14.362], [5.014, 1.647, 7.284], [6.062, 10.987, 20.36], [9.368, 1.857, 10.733], [6.356, 9.006, 6.211], [0.539, 3.223, 8.006], [4.599, 8.04, 8.01], [6.076, 3.666, 10.672], [9.291, 4.408, 10.262], [6.372, 5.276, 10.421], [5.016, 5.669, 5.96], [3.93, 6.607, 8.436], [1.902, 1.312, 12.068], [1.215, 7.455, 9.217], [0.509, 7.077, 13.502], [9.648, 1.973, 6.277], [4.716, 5.544, 7.538], [10.833, 10.485, 13.906], [10.43, 6.488, 8.994], [6.643, 5.344, 5.876], [5.637, 10.237, 8.8], [2.336, 6.854, 8.194], [2.965, 3.714, 7.42], [6.07, 1.26, 8.431], [5.958, 1.646, 14.204], [6.864, 6.707, 11.018], [10.417, 3.417, 6.487], [4.815, 8.59, 6.48], [1.209, 7.99, 17.04], [9.85, 0.458, 8.52], [6.068, 3.077, 16.463], [2.828, 1.785, 16.603], [4.935, 10.8, 11.954], [1.657, 7.156, 10.801], [3.967, 4.629, 5.214], [7.546, 1.38, 7.784], [0.984, 8.976, 9.086], [6.384, 3.148, 14.845], [3.644, 0.997, 6.696], [3.87, 9.921, 6.265], [9.304, 4.615, 6.257], [4.591, 3.684, 11.317], [1.226, 3.705, 5.505], [9.072, 5.824, 9.49], [8.907, 3.274, 11.332], [8.76, 9.914, 6.438], [3.258, 1.998, 5.449], [9.337, 0.383, 10.07], [6.76, 6.722, 12.636], [6.04, 2.5, 9.524], [3.692, 5.977, 16.251], [10.284, 10.018, 11.118], [2.073, 2.758, 8.372], [9.602, 7.816, 20.838], [4.318, 9.592, 22.694], [2.341, 4.177, 19.143], [1.851, 4.187, 17.092], [2.566, 8.478, 22.98], [2.589, 8.177, 20.909], [2.582, 11.02, 20.585], [5.062, 6.099, 18.489], [8.28, 7.612, 14.628], [6.02, 5.79, 20.795], [2.615, 3.077, 20.81], [6.174, 0.745, 16.956], [4.247, 1.595, 20.393], [4.413, 7.141, 20.369], [9.244, 0.756, 16.525], [11.317, 0.565, 24.082], [9.566, 4.663, 24.508], [6.064, 4.662, 24.516], [11.137, 8.082, 18.578], [9.568, 1.857, 24.457], [2.569, 9.917, 24.506], [9.538, 10.858, 20.524], [5.953, 3.058, 20.85], [10.958, 5.296, 19.511], [11.316, 9.592, 22.693], [9.565, 9.914, 24.508], [6.066, 7.105, 24.459], [4.318, 5.812, 24.084], [11.314, 1.815, 22.498], [4.318, 0.562, 24.085], [2.563, 7.106, 24.451], [9.398, 3.14, 17.307], [2.562, 1.858, 24.455], [11.32, 1.287, 20.366], [0.995, 7.109, 20.366], [9.419, 3.0, 20.783], [7.817, 0.563, 24.085], [4.319, 4.343, 22.694], [9.565, 3.227, 22.982], [3.895, 10.263, 14.418], [7.812, 4.344, 22.695], [4.318, 1.816, 22.502], [6.067, 9.913, 24.512], [11.145, 2.027, 16.853], [7.811, 7.066, 22.503], [11.328, 2.775, 18.904], [7.814, 9.594, 22.692], [7.97, 11.02, 18.551], [11.316, 7.065, 22.498], [9.565, 8.478, 22.982], [7.815, 5.812, 24.086], [9.539, 9.745, 17.972], [4.336, 11.148, 18.549], [7.734, 7.218, 20.322], [5.664, 6.912, 14.974], [6.066, 9.817, 18.495], [2.569, 4.664, 24.508], [4.318, 7.066, 22.501], [6.07, 1.856, 24.461], [7.881, 8.548, 18.751], [9.568, 7.104, 24.452], [6.096, 4.496, 19.345], [9.455, 4.044, 19.081], [11.318, 4.341, 22.693], [6.066, 8.476, 22.983], [2.568, 3.227, 22.981], [11.317, 5.812, 24.081], [1.038, 6.49, 16.297], [7.821, 1.482, 20.444], [2.801, 5.9, 19.967], [6.066, 3.225, 22.985], [7.815, 1.818, 22.501], [4.467, 1.878, 17.248], [9.978, 6.947, 14.88], [10.709, 2.728, 15.056], [8.031, 3.077, 14.818], [4.275, 3.235, 18.712], [8.005, 5.467, 19.213], [2.741, 8.374, 16.878], [5.754, 8.654, 16.828], [4.461, 8.521, 18.907], [10.393, 8.649, 16.305], [1.083, 10.373, 12.382], [2.006, 6.519, 12.392], [3.776, 6.754, 12.984], [5.291, 10.588, 13.562], [2.231, 9.125, 12.479], [2.241, 4.824, 11.802], [7.816, 10.291, 10.33], [7.798, 1.83, 17.165], [11.1, 10.911, 18.302], [4.472, 7.561, 17.266], [6.128, 8.323, 20.856], [9.612, 5.168, 14.883], [7.494, 2.9, 18.848], [4.321, 5.725, 14.325], [7.297, 3.229, 11.666], [2.448, 5.019, 14.455], [5.493, 4.265, 14.103]]}, "run_times": ["melt and quench of 2 cells with the learned potential PET-MAD, 64 runs (171 atoms): 2,274 to 5,690 s each on 4 vCPUs (AMD EPYC, Intel Xeon).", "r²SCAN relaxation, 128 runs (171 atoms): 137 to 883 s each on 16 vCPUs (AMD EPYC, Intel Xeon).", "HSE06 single point, 3 runs (171 atoms): 1,009 to 1,162 s each on 16 vCPUs (AMD EPYC)."]}